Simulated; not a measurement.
{"formula": "Ge4TeSe3", "space_group": "R3m", "property": "band gap", "method": {"name": "HSE06, without phonons or spin–orbit coupling, but for the values that name the coupling", "program": "dft"}, "notes": ["HSE06's band edges were sought on its k-mesh, at points where the ground state's bands lie at or near their edges, and where its own levels pointed to a narrower gap. So a place that symmetry doesn't fix is usually taken from those bands, and is only rough.", "The change that spin–orbit coupling makes to the gap is from HSE06 made self-consistent with it.", "In our tests on 16 gaps under 4 eV, HSE06 with the coupling was 0.2 eV narrower than measured on average, and it can be 1 eV narrower in an ionic crystal.", "Coordinates of k are in the reciprocal axes of the conventional cell.", "The remaining notes are on the crystal's structure and ground state.", "The ground state's two gaps alone don't show whether spin–orbit coupling has inverted the bands."], "caution": "Some of these results are doubtful; see the notes after them.", "values": {"band_gap_eV": 0.36, "gap_type": "indirect, but nearly direct", "valence_top_at": "near k = (0.06, 0.06, 1.5)", "conduction_bottom_at": "zone-boundary point k = (0, 0, 1.5)", "least_direct_gap_eV": 0.38, "least_direct_gap_at": "zone-boundary point k = (0, 0, 1.5)", "band_gap_with_spin_orbit_eV": 0.23, "gap_type_with_spin_orbit": "indirect", "least_direct_gap_with_spin_orbit_eV": 0.29}, "structure": {"cell": {"a": 7.955, "c": 10.702}, "sites": [["Ge", "3a", 0, 0, 0], ["Ge", "9b", 0.1599, 0.8401, 0.3338], ["Te", "3a", 0, 0, 0.5296], ["Se", "9b", 0.1672, 0.8328, 0.8763]], "relaxed_in": "r²SCAN+rVV10", "starting_structure": "an ordered model of a disordered alloy, made by putting other elements into a structure from the Materials Project or the Crystallography Open Database and relaxing it with the learned potential PET-OMat"}, "ground_state": {"method": "r²SCAN+rVV10", "program": "dft", "energy_above_hull_meV_per_atom": 65, "band_gap_eV": 0.22, "band_gap_with_spin_orbit_eV": 0.11, "magnetic_order": "none"}, "notes_on_the_results": {"notes": ["At their nearest, the two edges' k-points lie 0.09 Å⁻¹ apart.", "In so narrow a gap the coupling may have inverted the bands, which this calculation doesn't check."], "on_the_method": {"known_error": "In our tests on 27 semiconductors to which it gave under 1 eV, HSE06 missed the measured gap by 0.2 eV on average."}}, "run_times": {"this_property": ["HSE06 single point with band energies, 3 runs (8 atoms, 108 k-points, bands at 3 k-points): 34 to 50 s each on 16 vCPUs (AMD EPYC), summing to 2.2 min.", "HSE06+SOC single point with band energies, 3 runs (8 atoms, 108 k-points): from 3.4 min (bands at 19 k-points) to 5.8 min (bands at 18 k-points) on 32 vCPUs, summing to 14 min.", "Together these used 8.0 vCPU-hours."]}}